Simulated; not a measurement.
{"formula": "Hf6As2S", "space_group": "C2/m", "property": "orbital make-up of the electronic states", "method": {"name": "r²SCAN, with Löwdin's projections of the states", "program": "our DFT code", "known_error": "In our tests on 61 crystals, our DFT code and VASP agreed within 0.05 eV on a centre and 1 point on a share nine times in ten, but another choice of orbitals often changes a share by 10 to 60% of itself, and typically moves a centre by 0.1 eV, or by 0.3 for an early metal's d and 0.7 for a metal's p."}, "notes": ["Our DFT code projects the states on free atoms' orbitals, made orthogonal by Löwdin's method, and our own script averages over energy, so counts and shares are approximate.", "A shell's centre is the mean energy of the middle 80% of its filled states, over all its element's atoms, and its marks are the means around their 10% and 90% points. Its count includes its share of the bonds, so a formally empty shell has one too.", "Energies are from the Fermi level, and states are counted down to −17 eV. A shell may have gaps between its marks, so its centre is a mean and needn't be a level. Weight in a distant band can pull a mark far out, and the centre too.", "Densities of states are of both spins, and are converged to about 5%, except beside narrow peaks and in dips. Those at the Fermi level are averaged over about 0.1 eV, so beside a steep edge they take in its tail.", "The rest of the states lies in shells that aren't named, such as most elements' outer s, or in no orbital, as between the atoms. Most metals' empty p shells aren't projected on, so their neighbours' counts and shares take in part of that weight.", "These states are calculated without spin–orbit coupling, which would split Hf 5d."], "values": {"filled_shells": {"Hf 5d": {"electrons_per_atom": 3.2, "centre_eV": -2.25, "lower_mark_eV": -7.4, "upper_mark_eV": -0.4}, "As 4s": {"electrons_per_atom": 1.4, "centre_eV": -12.21, "lower_mark_eV": -12.8, "upper_mark_eV": -9.3}, "As 4p": {"electrons_per_atom": 3.7, "centre_eV": -4.32, "lower_mark_eV": -6.0, "upper_mark_eV": -2.2}, "S 3p": {"electrons_per_atom": 4.4, "centre_eV": -6.49, "lower_mark_eV": -7.5, "upper_mark_eV": -4.3}}, "states_at_the_fermi_level_per_eV_per_atom": 0.63, "mean_states_per_eV_per_atom_in_ranges_from_the_fermi_level": {"−1.5 to 0 eV": 0.74, "−0.3 to 0 eV": 0.63, "0 to 0.3 eV": 0.47, "0 to 1.5 eV": 0.51}, "shares_at_the_fermi_level_percent": {"Hf 5d": 87, "As 4p": 3, "S 3p": 1, "As 4s": 1, "the rest": 8}, "states_at_the_fermi_level_per_eV_per_atom_of_its_element": {"Hf 5d": 0.82, "As 4s": 0.02, "As 4p": 0.093, "S 3p": 0.06}}, "structure": {"cell": {"a": 11.488, "b": 3.555, "c": 8.485, "beta": 90.49}, "sites": [["Hf", "4i", 0.0556, 0, 0.7154], ["Hf", "4i", 0.3526, 0, 0.9422], ["Hf", "4i", 0.358, 0, 0.5618], ["As", "4i", 0.2619, 0, 0.2526], ["S", "2a", 0, 0, 0]], "relaxed_in": "r²SCAN", "starting_structure": "a calculated one from the Alexandria database"}, "ground_state": {"method": "r²SCAN", "program": "our DFT code", "energy_above_hull_meV_per_atom": 66, "magnetic_order": "none"}, "notes_on_the_results": {"notes": ["Within 1.5 eV of the Fermi level the density of states, per eV and atom and averaged over about 0.1 eV, is highest (0.91) at −0.90 eV. It stays above half of that from −2.12 to +0.13 eV, which reaches beyond those 1.5 eV. Within 1.5 eV of the Fermi level it is lowest (0.29) at +0.40 eV."]}, "run_times": {"this_property": ["Our DFT code, r²SCAN single point with density of states (9 atoms, 605 k-points, 2,888-point k-mesh for the density of states): 75 s on 16 vCPUs (AMD EPYC)."]}}